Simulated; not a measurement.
{"property": "how strain changes a hop's barrier", "host": "germanium", "formula": "Ge", "defect": "an interstitial As", "symbol": "As_i", "method": "Plane-wave PAW DFT, in a supercell of 256 sites with one k-point away from Γ, Gaussian smearing of 0.01 eV and no symmetry, at 0 K and without vibrations, dispersion or spin–orbit coupling. The starts are the lowest form and the highest saddle of the lowest path for long-range travel that a search with elastic bands had found in r²SCAN, without strain and with an older build. r²SCAN relaxed the atoms to 0.005 eV/Å without strain, and to 0.01 at each strain of the series. The saddle, to twice those forces, came from a minimum-mode search that tested its curvature and order once but not its ends, and was mostly followed by relaxations across that mode and our own Newton steps along it. HSE06, PBEsol and DD-r²SCAN each moved the atoms again, without strain. Each method has its own lattice and elastic constants, and its cutoff's middle is 450 eV in r²SCAN, 390 eV in HSE06, 390 eV in PBEsol and 450 eV in DD-r²SCAN. DD-r²SCAN is a dielectric-dependent global hybrid on r²SCAN, whose 5.8% of exact exchange is the inverse of r²SCAN's optical permittivity. Each relaxed cell was searched for lower electronic states, with an open shell's net spin held. A strained one starts from the unstrained structure and magnetic order, so another form may come lower under strain. Dipoles come from the stress less the perfect supercell's, averaged over the defect's own symmetry.", "known_error": "This kind missed its check against measurements. The main methods missed five measured migration volumes, all small, by 93% of their mean size on average. Only one was in a host with a gap, germanium, where r²SCAN has the right sign but over twice the size. No saddle's anisotropy was checked. A migration volume can depend on the supercell's size, mostly in oxides and Ge. In r²SCAN a larger supercell changed 13 of 77 migration volumes by over 10% and 0.5 Å³, with a median of 19% among those. Ten of them were among the 32 in oxides, and two among the five in Ge.", "definitions": "Strain and stress are positive in tension. The conventional cell's a lies along x and its b in the plane of x and y, and tensors are listed as xx, yy, zz, yz, xz and xy. The elastic dipole is minus the formation energy's slope in the strain, with the atoms' chemical potentials fixed. The relaxation volume is that energy's slope in the pressure, where 1 Å³ is 6.24 meV/GPa. It's the crystal's change of volume at a fixed number of sites. An atom's listed neighbours are only its nearest, and may leave out bonds that are over about a tenth longer. Germanium's gap and conduction edge are taken at L, as in the real crystal, though a method can put Γ lower. The barrier is the saddle's energy over the lowest form's, which needn't lie beside it, and leaves out the defect's formation. The migration dipole is the saddle's less the mean over the lowest form's orientations, and a positive migration volume means that pressure raises the barrier. Under biaxial strain the crystal is a film on the named plane with a free face, and under uniaxial stress a bar along the named direction with free sides, both by linear elasticity. Slopes are for the printed orientation under each equivalent plane or direction. The series takes at each sign the one that lowers the energy most, as if the defect could turn, and does so for the form and the saddle separately, so it gives the easiest copy of this hop, which needn't be enough for long-range travel. The barrier's slopes hold only while a strain splits the lowest form's orientations by less than kT.", "notes": ["In this host relaxation volumes, and the slopes that follow from them, depend on the supercell's size. In r²SCAN a larger supercell changed 9 of 13 tested states' relaxation volumes in this host by 12 to 36%.", "Another saddle on the path lay within 0.15 eV of this one, and could become the highest under strain.", "This charge needn't be the stable one at a given Fermi level.", "PBEsol has no value for the lowest form, since an atom moved 0.59 Å from r²SCAN's structure."], "host_crystal": {"space_group": "Fd-3m", "a_b_c_Å": {"r²SCAN": [5.676, 5.676, 5.676], "HSE06": [5.686, 5.686, 5.686], "PBEsol": [5.676, 5.676, 5.676], "DD-r²SCAN": [5.667, 5.667, 5.667]}, "volume_per_atom_Å3": {"r²SCAN": 22.86, "HSE06": 22.98, "PBEsol": 22.85, "DD-r²SCAN": 22.75}, "bulk_modulus_GPa": {"r²SCAN": 72, "HSE06": 72, "PBEsol": 68, "DD-r²SCAN": 74}, "elastic_constants_in_r²SCAN_GPa": {"C11": 127, "C12": 44, "C44": 67}, "band_gap_eV": {"r²SCAN": 0.43, "HSE06": 0.74, "PBEsol": 0.09, "DD-r²SCAN": 0.67}, "gap_under_pressure_meV_per_GPa": {"r²SCAN": 46.5, "HSE06": 50.6, "PBEsol": 44.1, "DD-r²SCAN": 48.3}}, "lowest_form": {"charge": 0, "net_spin_μB": 1, "structure_in_r²SCAN": {"point_group_within_0.04_Å": "1", "in_words": "One As lies between the sites, with 3 Ge at 2.33 to 2.42 Å. One Ge has 1 As at 2.33 Å and 2 Ge at 2.38 to 2.39 Å, and lies 1.10 Å from a site of Ge, which in the perfect crystal has 4 neighbours at a mean 2.46 Å. The host's other largest moves are Ge by 0.46 Å, Ge by 0.38 Å and Ge by 0.36 Å. The largest moments, in μB, are 0.38 on Ge.", "nearest_atoms_Å": ["Ge 1.06 -0.48 -0.07", "As -1.06 0.48 0.07", "Ge 1.73 -1.66 -2.02", "Ge -1.62 1.39 -2.06", "Ge 1.93 1.41 1.12", "Ge -1.67 -1.66 1.03"]}, "Bader_charges_and_volumes_in_r²SCAN": "As -0.50 e and 24.4 Å³; Ge +0.02 e and 22.8 Å³", "elastic_dipole_eV": {"r²SCAN": [20.8, 8.6, 10.3, 1.2, 1.5, -0.2], "HSE06": [20.1, 8.1, 9.8, 1.2, 1.5, -0.2], "DD-r²SCAN": [21.2, 8.7, 10.3, 1.2, 1.5, -0.1]}, "relaxation_volume_Å3": {"r²SCAN": 29.6, "HSE06": 28.1, "DD-r²SCAN": 29.2}}, "saddle": {"charge": 0, "net_spin_μB": 1, "structure_in_r²SCAN": {"point_group_within_0.04_Å": "m", "in_words": "One As lies between the sites, with 3 Ge at 2.30 to 2.40 Å. One Ge has 1 As at 2.30 Å and 2 Ge at 2.35 to 2.37 Å, and lies 1.02 Å from a site of Ge, which in the perfect crystal has 4 neighbours at a mean 2.46 Å. The host's other largest moves are Ge by 0.50 Å, Ge by 0.37 Å, Ge by 0.37 Å and Ge by 0.33 Å. The largest moments, in μB, are 0.43 on Ge.", "nearest_atoms_Å": ["Ge -0.27 -1.09 0.27", "As 0.27 1.09 -0.27", "Ge -1.87 -1.73 1.87", "Ge 1.30 -1.92 -1.30", "Ge -1.85 1.69 -1.21", "Ge 1.21 1.69 1.85"]}, "Bader_charges_and_volumes_in_r²SCAN": "As -0.49 e and 24.2 Å³; Ge -0.06 e and 24.1 Å³", "elastic_dipole_eV": {"r²SCAN": [9.7, 22.2, 9.7, 0.7, -2.0, -0.7], "HSE06": [9.0, 21.6, 9.0, 0.7, -1.8, -0.7], "PBEsol": [10.5, 20.0, 10.5, 0.8, -3.6, -0.8], "DD-r²SCAN": [9.6, 22.6, 9.6, 0.7, -1.8, -0.7]}, "relaxation_volume_Å3": {"r²SCAN": 31.0, "HSE06": 29.4, "PBEsol": 32.1, "DD-r²SCAN": 30.3}}, "hop": {"largest_moves_between_its_ends": "Ge by (-0.9, 0.4, -0.7) Å", "barrier_eV": {"r²SCAN": 0.08, "HSE06": 0.1, "DD-r²SCAN": 0.08}, "migration_dipole_eV": {"r²SCAN": [-3.5, 9.0, -3.5, 0.7, -2.0, -0.7], "HSE06": [-3.6, 8.9, -3.6, 0.7, -1.8, -0.7], "DD-r²SCAN": [-3.8, 9.2, -3.8, 0.7, -1.8, -0.7]}, "migration_volume_Å3": {"r²SCAN": 1.5, "HSE06": 1.2, "DD-r²SCAN": 1.2}, "slopes_of_the_barrier": {"meV_per_%_of_biaxial_strain": {"(0 0 1), (1 0 0)": {"r²SCAN": -79, "HSE06": -78, "DD-r²SCAN": -80}, "(0 1 0)": {"r²SCAN": 133, "HSE06": 135, "DD-r²SCAN": 139}}, "meV_per_%_of_strain_under_uniaxial_stress": {"[1 1 0], [0 1 -1]": {"r²SCAN": -32, "HSE06": -31, "DD-r²SCAN": -32}, "[1 -1 0], [0 1 1]": {"r²SCAN": -46, "HSE06": -45, "DD-r²SCAN": -46}, "[1 0 -1]": {"r²SCAN": 45, "HSE06": 47, "DD-r²SCAN": 50}, "[1 0 1]": {"r²SCAN": 85, "HSE06": 84, "DD-r²SCAN": 87}}}, "classical_rates_with_an_assumed_prefactor_of_1e13_per_s": {"at_400_°C": "A method's barrier is under 3 kT, so such a rate doesn't apply."}}, "agreement_of_the_methods": "Each of the defect's volumes and slopes has 3 to 4 methods. Of the 9 that aren't close to zero, they agree on every sign, and their range is a median 4% of the largest size.", "series_in_r²SCAN": {"hydrostatic_pressure": {"volume_change_%": [-1.5, 0.0, 1.5], "pressure_GPa": [1.12, 0.0, -1.04], "lowest_form": {"change_in_formation_energy_meV": [201, 0, -196], "mean_distance_from_As_to_its_3_nearest_Ge_Å": [2.371, 2.377, 2.382]}, "saddle": {"change_in_formation_energy_meV": [211, 0, -206], "mean_distance_from_As_to_its_3_nearest_Ge_Å": [2.36, 2.366, 2.373]}, "barrier_eV": [0.087, 0.078, 0.068]}, "biaxial_strain_on_(0 0 1)_unless_another_is_named": {"strain_%": [-2.0, -1.0, 0.0, 1.0, 2.0], "stress_GPa": [-3.03, -1.46, 0.0, 1.35, 2.52], "volume_change_per_unit_strain": 1.3, "lowest_form": {"plane": ["(1 0 0)", "(1 0 0)", null, "(0 1 0)", "(0 1 0)"], "change_in_formation_energy_meV": [68, 39, 0, -252, -505], "mean_distance_from_As_to_its_3_nearest_Ge_Å": [2.358, 2.368, 2.377, 2.381, 2.385]}, "saddle": {"plane": ["(0 1 0)", "(0 1 0)", null, "(0 0 1)", "(0 0 1)"], "change_in_formation_energy_meV": [57, 34, 0, -253, -508], "mean_distance_from_As_to_its_3_nearest_Ge_Å": [2.35, 2.358, 2.366, 2.371, 2.376]}, "barrier_eV": [0.067, 0.072, 0.078, 0.076, 0.075]}, "uniaxial_stress_along_[1 1 0]_unless_another_is_named": {"strain_%": [-1.0, 0.0, 1.0], "stress_GPa": [-1.42, 0.0, 1.34], "volume_change_per_unit_strain": 0.64, "lowest_form": {"direction": ["[0 1 -1]", null, "[1 0 1]"], "change_in_formation_energy_meV": [5, 0, -141], "mean_distance_from_As_to_its_3_nearest_Ge_Å": [2.37, 2.377, 2.38]}, "saddle": {"direction": ["[1 0 1]", null, "[1 -1 0]"], "change_in_formation_energy_meV": [-4, 0, -135], "mean_distance_from_As_to_its_3_nearest_Ge_Å": [2.36, 2.366, 2.369]}, "barrier_eV": [0.068, 0.078, 0.083]}}, "run_times": ["r²SCAN relaxation and search for lower states of the perfect supercell, in the DFT code (256 atoms): 252 s on 32 vCPUs (AMD EPYC).", "r²SCAN relaxation and search for lower states, in the DFT code (257 atoms): 1,823 s on 32 vCPUs (AMD EPYC).", "r²SCAN relaxations and searches for lower states under strain of the perfect supercell, in the DFT code, 7 runs (256 atoms): 372 to 763 s each on 32 vCPUs (AMD EPYC).", "r²SCAN relaxations and searches for lower states under strain, in the DFT code (257 atoms): 5,727 s on 32 vCPUs (AMD EPYC).", "r²SCAN saddle search and search for lower states, in the DFT code (257 atoms): 5,302 s on 32 vCPUs (AMD EPYC).", "r²SCAN saddle searches and searches for lower states under strain, in the DFT code (257 atoms): 4,214 s on 32 vCPUs (AMD EPYC).", "HSE06 relaxation and search for lower states of the perfect supercell, in the DFT code (256 atoms): 84 s on one H200.", "HSE06 relaxation and search for lower states, in the DFT code (257 atoms): 85 s on one H200.", "HSE06 saddle search and search for lower states, in the DFT code (257 atoms): 87 s on one H200.", "PBEsol relaxation and search for lower states of the perfect supercell, in the DFT code (256 atoms): 150 s on 32 vCPUs (AMD EPYC).", "PBEsol relaxation and search for lower states, in the DFT code (257 atoms): 1,290 s on 32 vCPUs (AMD EPYC).", "PBEsol saddle search and search for lower states, in the DFT code (257 atoms): 447 s on 32 vCPUs (Intel Xeon).", "DD-r²SCAN relaxation and search for lower states of the perfect supercell, in the DFT code (256 atoms): 108 s on one H200.", "DD-r²SCAN relaxation and search for lower states, in the DFT code (257 atoms): 122 s on one H200.", "DD-r²SCAN saddle search and search for lower states, in the DFT code (257 atoms): 108 s on one H200."]}